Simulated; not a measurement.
{"formula": "CsKSnTe2Se", "space_group": "P-1", "property": "Bader charges", "method": {"name": "r²SCAN+rVV10, with Bader's analysis of the density", "program": "our DFT code", "known_error": "In our tests on over 100 crystals, our DFT code's and VASP's mean charges of an element differed by 0.01 e in the median, and by about 0.3 e at most, in perchlorates, where our DFT code's match a calculation with all the electrons."}, "notes": ["Sites are numbered by element in the order of the structure's list, and are given only where an element's atoms differ by 0.05 e or more.", "A Bader charge is not an oxidation state: in a salt it's usually smaller, and in an alloy it also counts how the atoms share the space.", "Our own script averages the atoms' charges, and gives any maximum of the density on a bond between two like atoms of a non-metal or metalloid to those atoms.", "The values leave out spin–orbit coupling.", "The remaining notes are on the crystal's structure and ground state.", "The gap in r²SCAN+rVV10 is typically 20 to 30% too narrow, by our tests."], "values": {"mean_charges_e": {"Cs": 0.79, "K": 0.81, "Sn": 0.92, "Te": -0.75, "Se": -1.01}, "charges_of_unlike_sites_e": {"Te1": -0.84, "Te2": -0.67}, "mean_basin_volumes_Å3": {"Cs": 40.0, "K": 23.6, "Sn": 24.8, "Te": 53.3, "Se": 45.8}}, "structure": {"cell": {"a": 7.404, "b": 8.021, "c": 9.32, "alpha": 76.67, "beta": 75.02, "gamma": 65.46}, "sites": [["Cs", "2i", 0.1723, 0.4719, 0.1634], ["K", "2i", 0.3902, 0.7714, 0.4058], ["Sn", "2i", 0.1514, 0.9313, 0.801], ["Te", "2i", 0.1504, 0.191, 0.5585], ["Te", "2i", 0.2487, 0.007, 0.0502], ["Se", "2i", 0.3314, 0.5999, 0.7661]], "relaxed_in": "r²SCAN+rVV10", "starting_structure": "a calculated one from the Open Quantum Materials Database"}, "ground_state": {"method": "r²SCAN+rVV10", "program": "our DFT code", "energy_above_hull_meV_per_atom": 19, "magnetic_order": "none"}, "run_times": {"this_property": ["Our DFT code, r²SCAN+rVV10 single point with Bader charges (12 atoms, 90 k-points): 29 s on 16 vCPUs (Intel Xeon)."]}}